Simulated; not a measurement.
{"formula": "GeV2O4F2", "space_group": "Pnma", "property": "orbital make-up of the electronic states", "method": {"name": "r²SCAN+U (U = 1 eV on V), with Löwdin's projections of the states", "program": "our DFT code", "known_error": "In our tests on eleven compounds of Cr to Ni, VASP's U, which acts on other orbitals than our DFT code's, gave the d states 1 to 9 points more of the valence edge, in one made the lowest empty state another band's, and moved the d states' centre up by up to 0.4 eV and the anion's p down by up to 0.6 in the five where those were compared, while another choice of orbitals often changes a share by 10 to 60% of itself."}, "notes": ["Our DFT code projects the states on free atoms' orbitals, made orthogonal by Löwdin's method, and our own script averages over energy, so counts and shares are approximate.", "A shell's centre is the mean energy of the middle 80% of its filled states, over all its element's atoms, and its marks are the means around their 10% and 90% points. Its count includes its share of the bonds, so a formally empty shell has one too.", "What a shell has below the lowest energy that is counted, as in the 2s bands of N, O and F, is left out, so its count can be short.", "Energies are from the valence-band top, and states are counted down to −12 eV, or −17 for Ge 4s. A shell may have gaps between its marks, so its centre is a mean and needn't be a level. Weight in a distant band can pull a mark far out, and the centre too.", "The U lowers the filled states of the shell that it acts on and raises the empty ones, so these figures depend on its size.", "The shares of the highest filled and the lowest empty state are means over any states that are degenerate with them. Those within 0.3 eV can differ, since a flatter band nearby can outweigh that state.", "The rest of the states lies in shells that aren't named, such as most elements' outer s, or in no orbital, as between the atoms. Most metals' empty p shells aren't projected on, so their neighbours' counts and shares take in part of that weight.", "The remaining notes are on the crystal's structure and ground state.", "In our tests on oxides, the gap in r²SCAN with a U missed measured ones by 0.5 eV on average, and was about as often too wide as too narrow.", "r²SCAN+U can choose the wrong magnetic order, or give one to a crystal that really has none."], "caution": "The crystal's structure or ground state is in some doubt; see the notes after the results.", "structure": {"cell": {"a": 9.4, "b": 8.972, "c": 4.9}, "sites": [["Ge", "4c", 0.058, 0.25, 0.102], ["V", "8d", 0.1302, 0.5849, 0.4106], ["O", "4c", 0.2418, 0.25, 0.0528], ["O", "4c", 0.4662, 0.25, 0.7136], ["O", "8d", 0.0048, 0.0909, 0.2871], ["F", "8d", 0.2523, 0.5633, 0.0891]], "relaxed_in": "r²SCAN+U (U = 1 eV on V)", "starting_structure": "a measured one from the Crystallography Open Database"}, "values": {"filled_shells": {"Ge 4s": {"electrons_per_atom": 0.5, "centre_eV": -8.91, "lower_mark_eV": -9.2, "upper_mark_eV": -6.1}, "Ge 4p": {"electrons_per_atom": 0.9, "centre_eV": -5.93, "lower_mark_eV": -7.0, "upper_mark_eV": -3.6}, "V 3d": {"electrons_per_atom": 3.0, "centre_eV": -2.35, "lower_mark_eV": -6.5, "upper_mark_eV": -0.1}, "O 2p": {"electrons_per_atom": 5.0, "centre_eV": -4.28, "lower_mark_eV": -7.1, "upper_mark_eV": -2.6}, "F 2p": {"electrons_per_atom": 5.6, "centre_eV": -5.53, "lower_mark_eV": -6.8, "upper_mark_eV": -3.7}}, "shares_within_0.3_eV_of_the_valence_band_top_percent": {"V 3d": 78, "O 2p": 15, "F 2p": 5, "Ge 4p": 1, "the rest": 2}, "shares_within_0.3_eV_of_the_conduction_band_bottom_percent": {"V 3d": 87, "O 2p": 8, "F 2p": 3, "Ge 4p": 1, "the rest": 1}, "shares_of_the_highest_filled_state_percent": {"V 3d": 75, "O 2p": 18, "F 2p": 5, "Ge 4s": 1, "the rest": 1}, "shares_of_the_lowest_empty_state_percent": {"V 3d": 89, "O 2p": 8, "F 2p": 1, "Ge 4p": 1, "the rest": 1}}, "ground_state": {"method": "r²SCAN+U", "program": "our DFT code", "energy_above_hull_meV_per_atom": 0, "magnetic_order": "antiferromagnetic"}, "notes_on_the_results": {"notes": ["The remaining notes are on the crystal's structure and ground state.", "The electrons with a U may settle in several states, and this is the lowest that a search found in this cell."]}, "run_times": {"this_property": ["Our DFT code, r²SCAN+U single point with density of states (36 atoms, 45 k-points, 504-point k-mesh for the density of states, spin-polarised): 4.3 min on 16 vCPUs (AMD EPYC)."]}}